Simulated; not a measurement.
{"material": "amorphous In₅₀Zn₅₀ oxide", "nominal_atomic_percent": {"In": 22.22, "O": 55.56, "Zn": 22.22}, "how_its_cells_were_made": "The learned potential PET-MAD-S 1.6 cooled 6 melts of about 99 atoms (starting temperature 2900 to 3400 K) at 63 to 75 K/ps, with its pressure corrected to DFT's, to 45% of their starting temperature, and then to 300 K in a few ps. VASP, in r²SCAN+rVV10 without spin, then relaxed each glass's atoms and volume at 0 K. Springs kept the hot anions from pairing. So fast a quench leaves more disorder than a real glass has, and the composition may really crystallise or unmix.", "cell": "Number 1 of 6. One cell's values scatter about the glass's.", "atoms_in_the_cell": {"In": 22, "O": 55, "Zn": 22}, "structure": {"method": "A learned potential's quench, last relaxed in r²SCAN+rVV10 by our DFT code.", "cubic_cell_side_angstrom": 10.793, "positions_angstrom": {"In": [[10.21, 6.47, 7.2], [7.52, 7.99, 9.06], [6.19, 5.15, 10.53], [1.75, 3.55, 3.78], [6.74, 2.02, 5.61], [1.03, 1.01, 5.38], [10.72, 5.53, 10.24], [9.79, 5.27, 2.24], [0.46, 0.91, 1.27], [8.27, 10.6, 0.38], [3.66, 0.29, 3.52], [4.5, 8.23, 9.14], [3.31, 2.49, 0.38], [3.48, 3.01, 6.35], [2.91, 5.83, 1.67], [2.45, 0.22, 8.96], [0.83, 3.03, 7.92], [6.65, 10.07, 3.68], [5.86, 2.16, 8.91], [6.78, 5.0, 7.3], [3.47, 5.3, 9.28], [6.05, 7.72, 1.43]], "O": [[10.76, 7.28, 9.06], [8.11, 3.48, 6.47], [2.37, 7.75, 2.53], [7.63, 9.27, 1.95], [6.91, 1.29, 10.63], [8.01, 0.79, 4.28], [10.38, 6.92, 1.06], [7.99, 6.4, 2.8], [6.62, 3.9, 1.39], [8.98, 3.76, 3.49], [2.49, 4.32, 7.71], [6.67, 0.9, 7.42], [4.6, 3.7, 10.08], [5.29, 0.29, 4.97], [4.88, 6.3, 2.78], [5.38, 3.25, 7.02], [2.91, 1.97, 4.59], [10.21, 10.75, 6.12], [0.45, 1.78, 3.27], [10.29, 9.81, 0.97], [0.98, 5.36, 3.1], [9.72, 5.94, 5.24], [7.38, 6.84, 0.02], [4.38, 6.62, 0.18], [0.53, 3.14, 5.7], [4.55, 1.26, 1.8], [4.22, 1.05, 9.73], [1.93, 5.1, 10.72], [3.6, 9.8, 7.59], [8.76, 9.64, 9.35], [10.33, 4.64, 8.3], [10.07, 1.82, 8.61], [4.89, 9.28, 2.71], [3.2, 4.74, 5.06], [0.7, 9.9, 8.67], [2.11, 10.55, 2.06], [2.81, 9.1, 10.1], [7.27, 3.79, 9.21], [9.59, 4.16, 0.49], [3.25, 3.74, 2.14], [10.26, 8.51, 3.78], [8.19, 6.65, 7.63], [7.49, 8.68, 5.04], [2.16, 1.52, 7.26], [1.18, 7.31, 6.15], [6.05, 8.71, 7.75], [6.41, 5.98, 5.47], [5.81, 9.15, 10.59], [9.19, 1.46, 1.33], [5.95, 3.42, 4.13], [3.02, 7.02, 8.17], [2.13, 10.06, 4.73], [4.02, 7.63, 5.55], [1.57, 1.66, 10.46], [5.5, 6.01, 8.63]], "Zn": [[9.17, 9.69, 5.04], [8.1, 2.89, 0.47], [5.32, 10.43, 6.97], [2.81, 8.99, 1.12], [3.97, 7.82, 3.69], [5.3, 0.13, 0.33], [9.31, 8.2, 2.03], [9.84, 0.01, 8.02], [5.9, 7.75, 6.13], [8.07, 6.83, 4.69], [1.62, 8.21, 8.58], [7.21, 4.61, 3.14], [10.5, 8.87, 10.15], [0.5, 6.84, 4.35], [5.19, 2.98, 2.41], [2.77, 6.11, 6.39], [9.6, 3.96, 5.33], [8.84, 3.17, 8.32], [4.96, 5.2, 4.43], [1.11, 9.28, 3.21], [2.63, 8.89, 6.17], [9.23, 1.86, 3.25]]}}, "density": {"method": "The volume that VASP's r²SCAN+rVV10 gave after the learned potential's quench.", "known_error": "It was 4% from the measured density (root mean square) in 45 oxide glasses and dense films.", "g_per_cm3": 6.4}, "thermal_conductivity": {"method": "Calculated by the harmonic theory of Allen and Feldman, in r²SCAN+rVV10 without spin, by our plane-wave PAW DFT code. That relaxed the cell's atoms again at its volume, to 0.003 eV/Å, and found its force constants by perturbation theory, at 500 eV and Γ. They were interpolated to 4×4×4 wavevectors, with the long-ranged forces of the Born charges. A mode's diffusivity sums its couplings to the others by the heat flux, and we gave that sum's delta function a Gaussian's standard deviation of 0.98 meV, which is four spacings of the lower half of the modes. The modes have Bose–Einstein statistics, and the structure is frozen at every temperature. Anharmonicity, the long free paths of sound waves, any electrons' heat and a film's interfaces are left out.", "known_error": "It usually reads low, and it failed its check on films. For about 55 bulk oxide glasses at room temperature, it gave a median 0.8 of the measured value, and 0.65 to 1.1 for eight in ten. About a quarter of those were measured as diffusivities, which we multiplied by our own heat capacities. For 19 oxide and nitride films the median was 0.8 too, but that range was 0.5 to 1.6, and it predicted the changes between one laboratory's films no better than assuming none. In–Zn and In–Ga–Zn oxides read 0.45 to 0.75, and no oxide of Hf or Zr could be checked. Other temperatures are nearly unchecked, and the cold values can be much lower still, as Si₃N₄'s was at 100 K.", "cautions": ["Some of these results are doubtful; see the notes after them."], "at_300_k_w_per_m_k": 0.787, "along_x_y_and_z_at_300_k_w_per_m_k": [0.775, 0.808, 0.778], "by_temperature_w_per_m_k": {"100 K": 0.459, "150 K": 0.592, "200 K": 0.683, "250 K": 0.745, "300 K": 0.787, "400 K": 0.837, "500 K": 0.864, "600 K": 0.879}, "notes_on_the_results": {"cautions": ["In this cell, some interpolated modes away from Γ are imaginary, and are left out."]}}, "dielectric_response": {"method": "Perturbation theory in r²SCAN+rVV10 by our DFT code, on a shifted 2×2×2 mesh, with the ions' part from the harmonic modes at Γ. One soft mode can dominate that part in a cell.", "known_error": "These weren't themselves checked against measurements. In 356 oxide cells both constants were a median 2% above those of a method in VASP, whose static constant erred by about 25% against measured oxides. That one was 1.6 to 1.8 times too high for five of nine films with much La or Zr, and only 0.4 to 0.6 of the four highest measured constants, those of Nb₂O₅, SrTa₂O₆, LaLuO₃ and a bismuth borate.", "electronic_dielectric_constant": 4.5, "static_dielectric_constant": 14.3, "mean_born_charges_e": {"In": 3.21, "O": -2.13, "Zn": 2.11}}, "run_times": ["r²SCAN+rVV10 relaxation, perturbation theory with a field and Allen–Feldman sums in our DFT code (99 atoms): 773 s on 16 vCPUs (AMD EPYC)."]}